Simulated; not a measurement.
{"formula": "CaEu2TaO6", "space_group": "P2_1/c", "property": "Bader charges", "method": {"name": "r²SCAN, with Bader's analysis of the density", "program": "our DFT code", "known_error": "In our tests on over 100 crystals, our DFT code's and VASP's mean charges of an element differed by 0.01 e in the median, and by about 0.3 e at most, in perchlorates, where our DFT code's match a calculation with all the electrons."}, "notes": ["A Bader charge is not an oxidation state: in a salt it's usually smaller, and in an alloy it also counts how the atoms share the space.", "Our own script averages the atoms' charges, and gives any maximum of the density on a bond between two like atoms of a non-metal or metalloid to those atoms.", "Electrons between the atoms, as in an electride, count as an atom's unless the density has a maximum there.", "The values leave out spin–orbit coupling.", "The remaining notes are on the crystal's structure and ground state.", "r²SCAN can make the volume of a compound of divalent Eu 5% too small. It also binds trivalent Eu too weakly, by about 0.6 eV for each Eu atom beyond its usual error, in our test against measurement.", "r²SCAN can choose the wrong magnetic order in a metal."], "caution": "The crystal's structure or ground state is in some doubt; see the notes after the results.", "structure": {"cell": {"a": 5.661, "b": 5.919, "c": 9.897, "beta": 124.55}, "sites": [["Ca", "2a", 0, 0, 0], ["Eu", "4e", 0.2319, 0.0555, 0.7456], ["Ta", "2d", 0.5, 0, 0.5], ["O", "4e", 0.1615, 0.1781, 0.449], ["O", "4e", 0.2604, 0.7189, 0.4331], ["O", "4e", 0.3832, 0.0499, 0.27]], "relaxed_in": "r²SCAN", "starting_structure": "a guess, made by putting other elements into another crystal's structure, and relaxing or resizing it with learned potentials"}, "values": {"mean_charges_e": {"Ca": 1.56, "Eu": 1.87, "Ta": 2.99, "O": -1.38}, "mean_basin_volumes_Å3": {"Ca": 11.1, "Eu": 16.5, "Ta": 8.9, "O": 13.9}}, "ground_state": {"method": "r²SCAN", "program": "our DFT code", "energy_above_hull_meV_per_atom": 0, "magnetic_order": "antiferromagnetic", "kind_of_order_is_decided_in_this_method": false}, "notes_on_the_results": {"notes": ["The remaining notes are on the crystal's structure and ground state.", "Its Eu has a moment of about 6 μB, which marks it as trivalent, or nearly so. The real trivalent ion has no moment in its ground state, since its orbital moment, which is left out here, cancels its spin. r²SCAN also puts its one empty majority-spin 4f level at or just above the Fermi level, which closes any real gap or makes it far too narrow.", "The magnetic order is undecided, since the lowest states are too close to rank with confidence.", "r²SCAN puts europium's filled 4f states too high, which often closes a gap. In that functional the crystal's electrons nearly fill whole bands, so the real one may well be a semiconductor."]}, "run_times": {"this_property": ["Our DFT code, r²SCAN single point with Bader charges (20 atoms, 336 k-points, spin-polarised): 3.4 min on 16 vCPUs (AMD EPYC)."]}}